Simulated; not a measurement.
{"formula": "SrTi(PO4)2", "space_group": "C2/m", "property": "orbital make-up of the electronic states", "method": {"name": "r²SCAN, with Löwdin's projections of the states", "program": "our DFT code", "known_error": "In our tests on 61 crystals, our DFT code and VASP agreed within 0.05 eV on a centre and 1 point on a share nine times in ten, but another choice of orbitals often changes a share by 10 to 60% of itself, and typically moves a centre by 0.1 eV, or by 0.3 for an early metal's d and 0.7 for a metal's p."}, "notes": ["Our DFT code projects the states on free atoms' orbitals, made orthogonal by Löwdin's method, and our own script averages over energy, so counts and shares are approximate.", "A shell's centre is the mean energy of the middle 80% of its filled states, over all its element's atoms, and its marks are the means around their 10% and 90% points. Its count includes its share of the bonds, so a formally empty shell has one too.", "What a shell has below the lowest energy that is counted, as in the 2s bands of N, O and F, is left out, so its count can be short.", "Energies are from the valence-band top, and states are counted down to −12 eV. A shell may have gaps between its marks, so its centre is a mean and needn't be a level. Weight in a distant band can pull a mark far out, and the centre too.", "The shares of the highest filled and the lowest empty state are means over any states that are degenerate with them. Those within 0.3 eV can differ, since a flatter band nearby can outweigh that state.", "The rest of the states lies in shells that aren't named, such as most elements' outer s, or in no orbital, as between the atoms. Most metals' empty p shells aren't projected on, so their neighbours' counts and shares take in part of that weight.", "The empty d shell of Sr is projected on for the shares, and not for the counts.", "The d shell of Sr is wide enough to take in part of the neighbours' states, so its weight in the filled states can be too high.", "The remaining notes are on the crystal's structure and ground state.", "In a wide-gap oxide of Ti, V, Nb, Ta, Mo or W, the gap in r²SCAN is typically 0 to 15% below the measured edge of absorption, by our tests."], "structure": {"cell": {"a": 8.115, "b": 5.209, "c": 7.36, "beta": 93.5}, "sites": [["Sr", "2a", 0, 0, 0], ["Ti", "2c", 0, 0, 0.5], ["P", "4i", 0.3653, 0, 0.7183], ["O", "4i", 0.228, 0, 0.5654], ["O", "4i", 0.3053, 0, 0.908], ["O", "8j", 0.0269, 0.2581, 0.308]], "relaxed_in": "r²SCAN", "starting_structure": "a calculated one from the Materials Project"}, "values": {"filled_shells": {"Ti 3d": {"electrons_per_atom": 1.9, "centre_eV": -3.94, "lower_mark_eV": -7.2, "upper_mark_eV": -1.1}, "P 3p": {"electrons_per_atom": 1.0, "centre_eV": -4.96, "lower_mark_eV": -6.2, "upper_mark_eV": -2.3}, "O 2p": {"electrons_per_atom": 5.0, "centre_eV": -2.73, "lower_mark_eV": -6.2, "upper_mark_eV": -0.5}}, "shares_within_0.3_eV_of_the_valence_band_top_percent": {"O 2p": 98, "the rest": 1}, "shares_within_0.3_eV_of_the_conduction_band_bottom_percent": {"Ti 3d": 84, "O 2p": 10, "P 3p": 2, "the rest": 4}, "shares_of_the_highest_filled_state_percent": {"O 2p": 99, "the rest": 1}, "shares_of_the_lowest_empty_state_percent": {"Ti 3d": 87, "O 2p": 6, "P 3p": 2, "Sr 4d": 1, "the rest": 4}}, "ground_state": {"method": "r²SCAN", "program": "our DFT code", "energy_above_hull_meV_per_atom": 0, "magnetic_order": "none"}, "run_times": {"this_property": ["Our DFT code, r²SCAN single point with density of states, 2 runs (12 atoms, 144 k-points, 1,352-point k-mesh for the density of states): 18 to 19 s each on 16 vCPUs (AMD EPYC).", "Of these, the runs added for the analysis of the shells (methods run: r²SCAN) used 4.8 vCPU-minutes.", "Of these, the runs added for the analysis of the band edges (methods run: r²SCAN) used 5.1 vCPU-minutes.", "A calculation may also rest on runs that weren't added for it."]}}